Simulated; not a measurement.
{"formula": "ZnCr2O4", "space_group": "Fd-3m", "property": "the gap and the moments in a hybrid functional", "method": {"name": "a hybrid functional, starting from the crystal as relaxed in r²SCAN+U (U = 1 eV on Cr)", "program": "dft", "settings": {"hybrid": "PBE0"}, "run_in": "PBE0", "as_run": ["The DFT code calculated the crystal as relaxed in r²SCAN+U, with no atom moved and in its magnetic order, in PBE0, which has 25% exact exchange at every range, with the rest of exchange and correlation from PBE."], "in_general": "Bands and any moments are made self-consistent in the hybrid from the ground state's magnetic order, with atoms held and without spin–orbit coupling. The less a crystal screens, the more exact exchange it needs. In our tests against 125 nonmagnetic solids' measured gaps, HSE06 was mostly nearer where PBE0 gave under 5 eV, which averaged 0.5 too wide. PBE0 was nearer above. Beyond 6.5 eV both fell short. The DFT code gives the levels and the moments, and our own scripts find the band edges among them."}, "notes": ["The DFT code calculated the crystal as relaxed in r²SCAN+U, with no atom moved and in its magnetic order, in PBE0, which has 25% exact exchange at every range, with the rest of exchange and correlation from PBE."], "structure": {"origin_choice": 2, "cell": {"a": 8.33}, "sites": [["Zn", "8a", 0.125, 0.125, 0.125], ["Cr", "16d", 0.5, 0.5, 0.5], ["O", "32e", 0.2611, 0.2611, 0.2611]], "relaxed_in": "r²SCAN+U (U = 1 eV on Cr)", "starting_structure": "a measured one from the Crystallography Open Database"}, "values": {"band_gap_by_PBE0_in_eV": 5.37}, "notes_on_the_results": {"notes": ["Band gap (PBE0): 5.37 eV, direct. That is in the zone of the magnetic cell, which is twice as large as the crystal's primitive cell and folds its bands. r²SCAN+U's own gap is 3.09 eV, and direct.", "Moments in PBE0: Cr 2.46 (2.43 before) μB, with a net moment of 0.00 μB per formula unit."]}, "run_times": {"this_calculation": ["PBE0 single point (28 atoms, 32 k-points, spin-polarised): 5.7 min on 16 vCPUs (Intel Xeon)."]}}